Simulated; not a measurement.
{"formula": "Rb3Tb2DyTe6", "space_group": "C2/m", "property": "relaxed structure and formation energy", "method": {"name": "r²SCAN+rVV10", "program": "our DFT code", "known_error": "On compounds with a large volume per atom in our tests, it missed measured formation enthalpies by 0.06 eV per atom and volumes by 1.7% on average."}, "notes": ["A learned potential took the relaxation's first steps, and DFT finished it. No distortion of lower symmetry was looked for, except any that an order of spins or orbitals brings, so the crystal may be unstable against one.", "The values with spin–orbit coupling rest on a further run, with no atom moved. All the others leave it out. In our tests on six compounds, our DFT code and VASP differed by 0.01 eV per atom on average in the coupling's effect on the formation energy.", "The hull is built from a list of measured and predicted phases of these elements, in the same method. Most of those were relaxed by a learned potential and then loosely by DFT, which in a few left the potential's cell as it was.", "A label such as Rb1 counts that element's sites, in the structure's order.", "Our list of phases has no other structure of this formula, so none was compared.", "Tb and Dy are calculated as trivalent, with their 4f electrons held in the core, so those moments and levels are left out. Their PAW files are pslibrary's, regenerated with an added f projector that was set by agreement with VASP.", "The gap in r²SCAN+rVV10 is typically 20 to 30% too narrow, by our tests.", "With spin–orbit coupling a gap in r²SCAN+rVV10 is usually too narrow, so it needn't be nearer the real one than the gap without.", "Its values with spin–orbit coupling are our DFT code's without it, plus the changes that VASP finds in r²SCAN, since our DFT code can't add it with our PAW files that hold 4f electrons in the core."], "values": {"formation_energy_eV_per_atom": -1.651, "energy_above_hull_meV_per_atom": 0, "band_gap_eV": 1.56, "gap_is_direct": false, "least_direct_gap_eV": 2.18, "density_g_per_cm3": 5.65, "volume_Å3_per_atom": 36.76, "magnetic_order_without_4f_moments": "none", "formation_energy_with_spin_orbit_eV_per_atom": -1.636, "band_gap_with_spin_orbit_eV": 1.26, "least_direct_gap_with_spin_orbit_eV": 2.06, "dimensions_of_bonding": 3, "is_polar": false, "nearest_neighbours_Å": {"Dy–Te": 3.09, "Tb–Te": 3.1, "Rb–Te": 3.61}, "neighbours": {"Rb1": "6 Te at 3.61 Å [RbTe₆ octahedron, angles 77 to 103°]", "Rb2": "6 Te at 3.61 Å [RbTe₆ octahedron, angles 77 to 103°]", "Tb": "6 Te (2 at 3.10 and 4 at 3.11 Å) [TbTe₆ octahedron]", "Dy": "6 Te at 3.09 Å [DyTe₆ octahedron]", "Te1": "1 Dy at 3.09 Å, 2 Tb at 3.11 Å and 3 Rb at 3.61 Å", "Te2": "1 Dy at 3.09 Å, 2 Tb at 3.10 and 3.11 Å and 3 Rb at 3.61 Å"}, "lowest_mixture_of_other_formulas": [{"formula": "RbTbTe2", "space_group": "R-3m", "share_of_atoms": 0.667, "formation_energy_eV_per_atom": -1.653, "structure_is_by_analogy": true}, {"formula": "RbDyTe2", "space_group": "R-3m", "share_of_atoms": 0.333, "formation_energy_eV_per_atom": -1.645, "structure_is_by_analogy": true}], "energy_above_that_mixture_meV_per_atom": 0}, "structure": {"cell": {"a": 7.771, "b": 13.46, "c": 8.824, "beta": 107.07}, "sites": [["Rb", "2a", 0, 0, 0], ["Rb", "4g", 0, 0.3329, 0], ["Tb", "4h", 0, 0.1666, 0.5], ["Dy", "2d", 0, 0.5, 0.5], ["Te", "4i", 0.2352, 0, 0.7023], ["Te", "8j", 0.2335, 0.3339, 0.7021]], "relaxed_in": "r²SCAN+rVV10", "before_relaxation": {"source": "a calculated one from the Alexandria database", "space_group": "C2/m", "cell": {"a": 7.857, "b": 13.609, "c": 8.947, "beta": 107.02}, "sites": [["Rb", "2a", 0, 0, 0], ["Rb", "4g", 0, 0.333, 0], ["Tb", "4h", 0, 0.1666, 0.5], ["Dy", "2d", 0, 0.5, 0.5], ["Te", "4i", 0.2343, 0, 0.6998], ["Te", "8j", 0.2327, 0.3338, 0.6996]]}}, "notes_on_the_results": {"notes": ["The formation energy is relative to bcc Rb, hcp Tb (with weak ferromagnetic 5d moments in r²SCAN+rVV10; another order or stacking of that metal may lie slightly lower), hcp Dy (with weak ferromagnetic 5d moments in r²SCAN+rVV10; another order or stacking of that metal may lie slightly lower) and trigonal Te.", "Formation energies here have false steps from one lanthanide to the next. The energy above the hull mostly cancels these steps. These calculations overstate the lanthanides' contraction. In our r²SCAN tests against measured cells, insulators' volumes were typically 2% too large with Pr or Nd and 1 to 2% too small with Dy to Tm, against 0.5% too large with Y, La or Lu.", "No moments survive from a start with parallel spins.", "The band gap is indirect, from Γ to the zone-boundary point k = (0, 1, 0). The least direct gap lies at a point near k = (0, 0.87, 0). Here k is in the reciprocal axes of the conventional cell.", "In VASP's r²SCAN, the gap with spin–orbit coupling is 1.31 eV, against 1.61 eV without it. Its band edges weren't searched for again with spin–orbit coupling, so its gap with that may be too wide."]}, "run_times": {"relaxation_and_ground_state": ["The learned potential PET-OMat, first guess at the structure, which DFT may not use (12 atoms): 9 s on 4 vCPUs (AMD EPYC).", "Our DFT code, r²SCAN+rVV10 single point (12 atoms, 3×3×3 k-mesh, spin-polarised): 80 s on 4 vCPUs (AMD EPYC).", "Our DFT code, r²SCAN+rVV10 relaxation, 2 runs (12 atoms): 33 s (100 k-points, 2 steps) and 1.7 min (3×3×3 k-mesh, 6 steps) on 16 vCPUs.", "Our DFT code, r²SCAN+rVV10 single point with band energies, 3 runs (12 atoms, 3×3×3 k-mesh): from 21 s (bands at 39 k-points) to 52 s (bands at 77 k-points) on 16 vCPUs, summing to 96 s."]}}